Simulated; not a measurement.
{"formula": "Y6As2P3S", "space_group": "C2/m", "property": "relaxed structure and formation energy", "method": {"name": "r²SCAN", "program": "dft", "known_error": "On compounds other than oxides and halides in our tests, it missed measured formation enthalpies by 0.06 eV per atom and volumes by 1.6% on average. Its competing phases and elements may have used any of our builds. Put on one zero, their energies agreed within 0.13 meV per atom in nine of ten, but about one magnetic run in fifty ended in another state."}, "notes": ["A learned potential took the relaxation's first steps, and DFT finished it. No distortion of lower symmetry was looked for, except any that an order of spins or orbitals brings, so the crystal may be unstable against one.", "The hull is built from a list of measured and predicted phases of these elements, in the same method. Most of those were relaxed by a learned potential and then loosely by DFT, which in a few left the potential's cell as it was.", "In our tests the cohesive energies of 22 transition metals missed by 0.4 eV per atom on average, and a compound carries its elements' errors in proportion.", "The states at the Fermi level are averaged over about 0.1 eV.", "A label such as Y1 counts that element's sites, in the structure's order.", "The formation energy is relative to hcp Y (ferromagnetic in r²SCAN, unlike the real metal; the moments lower that metal by about 40 meV per Y atom), black As (not its usual form), black P (measured enthalpies usually start from red P or else from white P, which lies higher) and orthorhombic S₈.", "Our list of phases has no other structure of this formula, so none was compared."], "structure": {"cell": {"a": 17.592, "b": 4.034, "c": 8.071, "beta": 103.32}, "sites": [["Y", "4i", 0.1654, 0, 0.0866], ["Y", "4i", 0.1682, 0, 0.5797], ["Y", "4i", 0.4984, 0, 0.7552], ["As", "4i", 0.3345, 0, 0.1691], ["P", "2a", 0, 0, 0], ["P", "4i", 0.3344, 0, 0.6656], ["S", "2c", 0, 0, 0.5]], "relaxed_in": "r²SCAN", "before_relaxation": {"source": "a calculated one from the Alexandria database", "space_group": "C2/m", "cell": {"a": 17.592, "b": 4.037, "c": 8.084, "beta": 103.34}, "sites": [["Y", "4i", 0.165, 0, 0.0871], ["Y", "4i", 0.1678, 0, 0.5787], ["Y", "4i", 0.4982, 0, 0.755], ["As", "4i", 0.3344, 0, 0.169], ["P", "2a", 0, 0, 0], ["P", "4i", 0.3341, 0, 0.6658], ["S", "2c", 0, 0, 0.5]]}}, "values": {"formation_energy_eV_per_atom": -1.962, "energy_above_hull_meV_per_atom": 5, "cohesive_energy_eV_per_atom": 5.59, "band_gap_eV": 0.0, "states_at_fermi_level_per_eV_per_atom": 0.16, "unenhanced_sommerfeld_coefficient_mJ_per_K2_per_mol_of_atoms": 0.37, "density_g_per_cm3": 4.82, "volume_Å3_per_atom": 23.22, "magnetic_order": "none", "dimensions_of_bonding": 3, "is_polar": false, "nearest_neighbours_Å": {"Y–P": 2.81, "Y–As": 2.86, "Y–S": 2.88}, "neighbours": {"Y1": "3 P (1 at 2.83 and 2 at 2.84 Å) and 3 As (2 at 2.89 and 1 at 2.90 Å) [YP₃As₃ octahedron]", "Y2": "3 P (2 at 2.82 and 1 at 2.84 Å), 2 As at 2.87 Å and 1 S at 2.88 Å [YP₃As₂S octahedron]", "Y3": "3 P (1 at 2.81 and 2 at 2.82 Å), 1 As at 2.86 Å and 2 S at 2.89 Å [YP₃AsS₂ octahedron]", "As": "6 Y at 2.86 to 2.90 Å", "P1 and P2": "6 Y at 2.81 to 2.84 Å", "S": "6 Y (2 at 2.88 and 4 at 2.89 Å)"}, "shortest_distances_of_other_pairs_Å": {"Y–Y": 3.94}, "lowest_mixture_of_other_formulas": [{"formula": "Y5P4S", "space_group": "I4/m", "share_of_atoms": 0.625, "formation_energy_eV_per_atom": -2.014, "structure_is_from": "Alexandria"}, {"formula": "Y6As5S", "space_group": "C2/m", "share_of_atoms": 0.25, "formation_energy_eV_per_atom": -1.928, "structure_is_from": "Alexandria"}, {"formula": "YAs", "space_group": "Fm-3m", "share_of_atoms": 0.125, "formation_energy_eV_per_atom": -1.816, "structure_is_from": "the Materials Project"}], "energy_above_that_mixture_meV_per_atom": 5}, "notes_on_the_results": {"notes": ["Through its 3 As and 3 P, Y1 shares edges with 12 Y, and corners with 6 Y (Y–P/As–Y 179 to 180°). Through its 2 As, 3 P and 1 S, Y2 shares edges with 12 Y, and corners with 6 Y (Y–P/As/S–Y 179 to 180°). Through its 1 As, 3 P and 2 S, Y3 shares edges with 12 Y, and corners with 6 Y (Y–P/As/S–Y 179 to 180°).", "No lower state came from starting with parallel spins."]}, "run_times": {"relaxation_and_ground_state": ["The learned potential PET-MAD, first guess at the structure, which DFT may not use (12 atoms): 13 s on 4 vCPUs (AMD EPYC).", "r²SCAN single point, 2 runs (12 atoms): 13 s (135 k-points, light settings) and 18 s (36 k-points, spin-polarised) on 4 vCPUs (AMD EPYC).", "r²SCAN single point, 3 runs (12 atoms): from 9 s (135 k-points, spin-polarised, light settings) to 12 s (288 k-points) on 16 vCPUs (AMD EPYC), summing to 30 s.", "r²SCAN relaxation (12 atoms, 135 k-points, 4 steps): 11 s on 16 vCPUs (AMD EPYC).", "r²SCAN single point with band energies (12 atoms, 160 k-points, bands at 225 k-points): 15 s on 16 vCPUs (AMD EPYC).", "Together these used 18 vCPU-minutes."]}}